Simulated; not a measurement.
{"title": "On bare NiO(100), HfCl₄ converts the oxide: one Ni atom leaves with Cl ligands, and the rest of the reagent stays", "sort": "conversion", "process": "A model of a step in thermal atomic layer etching. Materials and reagents are varied systematically, so this pair needn't be a known or workable etch.", "surface": "bare NiO(100). The reacting atom is one of the top Ni atoms, chosen for its low coordination. It starts with 5 O as neighbours.", "notation": "Each energy is that of its equation's right side less the left, so it's negative where energy is released. What isn't in square brackets is a gas.", "series": [{"series": "On oxides, HfCl₄ converts the oxide: a metal atom leaves with Cl ligands, and the rest of the reagent stays", "what_changes": "the surface", "here": "bare NiO(100)"}, {"series": "On the (100) face of a rock-salt oxide, HfCl₄ converts the oxide: a metal atom leaves with Cl ligands, and the rest of the reagent stays", "what_changes": "the compound", "here": "NiO"}, {"series": "On bare NiO(100), a reagent converts the oxide: one Ni atom leaves with Cl ligands, and the rest of the reagent stays", "what_changes": "the reagent", "here": "HfCl₄"}, {"series": "On bare NiO(100), MCl₄ converts the oxide: one Ni atom leaves with Cl ligands, and the rest of the reagent stays", "what_changes": "the central atom M", "here": "Hf"}], "method": {"slab": "The slab was cut from the crystal, at r²SCAN+rVV10's lattice, as a stoichiometric and nonpolar one whose ending the learned potential PET-MAD chose. Both its sides were relaxed in r²SCAN+rVV10 before its lowest atoms were held. Its ions start in high spin, in an antiferromagnetic order. The searches for lower electronic states keep that order, and no Hubbard U is used. For this record DFT relaxed all but the 64 held atoms of the slab's 160 (Ni₈₀O₈₀), in a periodic cell of 11.75 by 12.08 Å at 76° (1.38 nm²) that is 27.5 Å high.", "dft": "Plane-wave PAW DFT in our DFT code, with a cutoff of 570 eV (around which the plane waves fade out), the Γ point alone, Gaussian smearing of 0.02 eV and a dipole correction. Each gas is one molecule in a box, at the same cutoff. Structures were converged on r²SCAN+rVV10's own forces, to 0.03 eV/Å unless a doubt says otherwise, by our optimiser, in which a learned potential only chooses the next point. Each energy is then a single point with a search for lower electronic states, magnetic ones included. The values in HSE06-D3(BJ), rev-vdW-DF2, RPBE and ωB97M-V are such single points on r²SCAN+rVV10's structures, and not those methods' own minima or saddles. RPBE has no dispersion term, so can put a state that dispersion binds, as it does a large adsorbed molecule, far too high.", "search": "Each changed surface was searched with the potential PET-MAD-S 1.6, learned from r²SCAN without spin, with D3(BJ) added, in 432 relaxations from random starts, short hot dynamics, ligands placed anew and hops of anions. That potential was shown Mg in place of Ni. The lowest forms were then annealed and ranked again by a second learned potential, for further starts. Only forms in which every ligand is whole and bonded to some metal atom or the new centre, and no other metal atom has moved by over 1.6 Å, were counted. Those counts include a deeper search, from new starts and with more moves of anions, for the surface with 1 Hf in place of its Ni atom, and 2 Cl adsorbed. Molecules' shapes and spins were searched with the learned potential OrbMol-v2. DFT relaxed the lowest one or few of each, and its own lowest is given. A lower form may exist."}, "known_errors": ["This sort of step hasn't been checked against measurements on surfaces.", "A search with twice the effort and another seed led DFT to a form of one of the changed surfaces over 0.1 eV lower in 11 of 46 repeated cases (by up to 1.33 eV). Those repeats were made without any deeper search. On halides, slabs with 1.5 to 2.1 times the atoms changed 12 cases' energies by 0.076 eV on average (2.1% of their mean size), and by at most 0.22. VASP, on the same structures and where it found the same total moments, changed 26 cases' energies by 0.035 eV on average (1.3% of their mean size), and by at most 0.18. A finer k-mesh changed 24 cases' energies by 0.007 eV on average (0.2% of their mean size), and by at most 0.08.", "With two or more ligands on the atom, one search alone can miss a far lower form. ", "Molecules and crystals passed our check of the changes between like cases, against measured or tabulated enthalpies, which include the vibrations that these energies lack. r²SCAN+rVV10's mean errors, with their shares of the enthalpies' mean size, were 0.17 eV (5%) for 19 sublimations of halides, 0.10 eV (9%) for 13 gaseous dimers and adducts, 0.31 eV (33%) for 9 gas reactions that each exchange two to four F for Cl (half of it from InF₃ alone) and 0.33 eV (35%) for 4 reactions that form gaseous acetylacetonates. In the first two groups its values mostly lie above the enthalpies. On r²SCAN+rVV10's structures the four shares were 4, 8, 50 and 52% in HSE06-D3(BJ); 11, 10, 39 and 46% in rev-vdW-DF2; 43, 42, 41 and 53% in RPBE; 4, 5, 35 and 24% in ωB97M-V.", "Energies are electronic ones, extrapolated to no smearing, with no zero-point, thermal or entropy terms and no spin–orbit coupling. They hold for this slab and coverage, and the slab's size wasn't varied for this case.", "These are differences between minima. No barrier was calculated, nor any decomposition of the ligands, and each gas is the one written molecule, though some would condense or form larger ones.", "A conversion counts from the free reagent and the bare surface, so it includes the binding of all that stays. The merely adsorbed reagent may lie far lower, so a negative value doesn't show that the oxide is etched."], "values": [{"quantity": "energy of the conversion", "definition": "[the starting surface] + HfCl₄ → [the surface with 1 Hf in place of its Ni atom, and 2 Cl adsorbed] + NiCl₂", "eV": {"r²SCAN+rVV10": -1.46, "HSE06-D3(BJ)": -1.73, "rev-vdW-DF2": -1.57, "RPBE": -0.82, "ωB97M-V": -1.69}, "agreement": "The 4 methods with dispersion agree on the sign, and span 0.27 eV, or 18% of r²SCAN+rVV10's value. RPBE, without dispersion, has the same sign as r²SCAN+rVV10."}], "notes": ["HSE06-D3(BJ)'s values are less sure, since the program warned of the starting surface and the surface with 1 Hf in place of its Ni atom, and 2 Cl adsorbed (dispersion reference change).", "D3's coefficients for Ni switch near these structures, by a step of about 0.05 eV for each such atom, so HSE06-D3(BJ)'s values, and any that build on them, are less sure."], "states": {"about": "All of these are r²SCAN+rVV10's, unless a key names another method. An atom's number is its place in the cell, and a bonded neighbour is any atom within about 1.3 times the sum of the covalent radii. Atoms' moments are Hirshfeld's. A slab's gap and edges are those of the whole thin slab at its k-points, surface states and underside included, so they aren't the material's own. Where a molecule has no bound empty level, its LUMO is a state of its box. The dipole is the whole cell's, and is positive where its positive end is on top. Numbers differ from state to state. Positions are those of the reacting atom, its ligands and their bonded neighbours, or of the atoms around a vacancy, with the vacuum along +z.", "each": [{"state": "the starting surface", "formula": "Ni₈₀O₈₀", "bonded_neighbours_Å": {"Ni76": "O123 2.05, O131 2.07, O142 2.07, O139 2.08, O138 2.08"}, "bonds_that_tie_it_to_the_surface_Å": {"Ni76": [2.05, 2.07, 2.07, 2.08, 2.08]}, "bader_charges_e": {"Ni76": 1.24}, "moments_muB": {"cell": 0.0, "Ni76": -1.6, "sizes on the other Ni": "1.55 to 1.60"}, "gap_eV": {"r²SCAN+rVV10": 1.92, "HSE06-D3(BJ)": 3.71}, "band_edges_from_the_vacuum_eV": {"r²SCAN+rVV10": {"highest_filled": -4.81, "lowest_empty": -2.89}, "HSE06-D3(BJ)": {"highest_filled": -5.58, "lowest_empty": -1.87}}, "dipole_e_Å": 0.0, "positions_Å": "Ni76 4.41 7.27 14.25; O123 4.41 7.30 12.20; O131 2.94 5.81 14.26; O138 2.94 8.74 14.26; O139 5.88 8.74 14.26; O142 5.88 5.81 14.26"}, {"state": "HfCl₄", "formula": "HfCl₄", "bonded_neighbours_Å": {"Hf1": "Cl5 2.30, Cl4 2.30, Cl2 2.30, Cl3 2.30"}, "bader_charges_e": {"Hf1": 2.39, "Cl5": -0.6}}, {"state": "the surface with 1 Hf in place of its Ni atom, and 2 Cl adsorbed", "formula": "HfNi₇₉O₈₀Cl₂", "other_starts_relaxed_by_dft_lie_higher_by_eV": [0.01, 0.13, 0.16], "bonded_neighbours_Å": {"Hf160": "O137 2.13, O138 2.13, O141 2.13, O130 2.13, O122 2.40, Cl162 2.57, Cl161 2.58"}, "bonds_that_tie_it_to_the_surface_Å": {"Hf160": [2.13, 2.13, 2.13, 2.13, 2.4]}, "ligands'_bonds_to_metal_atoms_Å": ["Cl: Cl161–Ni71 2.49, Cl161–Hf160 2.58", "Cl: Cl162–Ni54 2.51, Cl162–Hf160 2.57"], "bader_charges_e": {"Hf160": 2.63, "Cl161": -0.67, "Cl162": -0.68, "sum over the ligands": -1.35}, "moments_muB": {"cell": 2.0, "Hf160": 0.03, "sizes on the other Ni": "1.55 to 1.62"}, "gap_eV": {"r²SCAN+rVV10": 1.91, "HSE06-D3(BJ)": 3.77}, "band_edges_from_the_vacuum_eV": {"r²SCAN+rVV10": {"highest_filled": -5.78, "lowest_empty": -3.87}, "HSE06-D3(BJ)": {"highest_filled": -6.67, "lowest_empty": -2.9}}, "dipole_e_Å": -0.74, "positions_Å": "Ni54 4.41 4.36 14.39; Ni71 4.41 10.21 14.39; O122 4.41 7.29 12.31; O130 2.90 5.88 14.19; O137 2.89 8.69 14.19; O138 5.92 8.69 14.19; O141 5.92 5.88 14.19; Hf160 4.41 7.29 14.71; Cl161 4.41 9.05 16.60; Cl162 4.41 5.54 16.61"}, {"state": "NiCl₂", "formula": "NiCl₂", "bonded_neighbours_Å": {"Ni1": "Cl3 2.04, Cl2 2.04"}, "bader_charges_e": {"Ni1": 0.99, "Cl2": -0.49, "Cl3": -0.49}, "moments_muB": {"molecule": 2.0, "Ni1": 1.55, "Cl2": 0.22, "Cl3": 0.22}, "homo_lumo_gap_eV": {"r²SCAN+rVV10": 2.19, "HSE06-D3(BJ)": 4.02}, "positions_Å": "Ni1 8.01 8.00 8.50; Cl2 8.16 7.54 6.52; Cl3 7.86 8.46 10.48"}]}, "run_times": ["r²SCAN+rVV10 relaxation in our DFT code, with the learned potential PET-MAD choosing the steps, 5 runs (160 to 162 atoms): 346 to 1,319 s each on 16 vCPUs (AMD EPYC, Intel Xeon).", "r²SCAN+rVV10 single point in our DFT code, with a search for lower electronic states, 5 runs (160 to 162 atoms): 182 to 528 s each on 16 vCPUs (AMD EPYC, Intel Xeon).", "search for low forms with the learned potential PET-MAD and D3(BJ), 4 runs (161 to 162 atoms): 1,898 to 3,890 s each on 16 vCPUs (AMD EPYC).", "search for low forms with the learned potential PET-MAD and D3(BJ) (160 atoms): 2,071 s on 32 vCPUs (AMD EPYC).", "rev-vdW-DF2 single point in our DFT code, with a search for lower electronic states, 2 runs (160 to 162 atoms): 80 to 210 s each on 16 vCPUs (AMD EPYC, Intel Xeon).", "RPBE single point in our DFT code, with a search for lower electronic states, 2 runs (160 to 162 atoms): 66 to 115 s each on 16 vCPUs (AMD EPYC).", "HSE06-D3(BJ) single point in our DFT code, with a search for lower electronic states (160 atoms): 31 s on one H200.", "ωB97M-V single point in our DFT code, with a search for lower electronic states (160 atoms): 80 s on one H200.", "search for a molecule's low forms with the learned potential OrbMol-v2, 2 runs (3 to 5 atoms): 9 to 17 s each on 8 vCPUs (AMD EPYC, Intel Xeon).", "r²SCAN+rVV10 relaxation of a molecule in our DFT code, with the learned potential OrbMol-v2 choosing the steps, 2 runs (3 to 5 atoms): 17 to 90 s each on 16 vCPUs (AMD EPYC).", "r²SCAN+rVV10 single point of a molecule in our DFT code, with a search for lower electronic states, 2 runs (3 to 5 atoms): 41 to 88 s each on 8 vCPUs (AMD EPYC).", "rev-vdW-DF2 single point of a molecule in our DFT code, with a search for lower electronic states, 2 runs (3 to 5 atoms): 23 to 54 s each on 8 vCPUs (AMD EPYC).", "RPBE single point of a molecule in our DFT code, with a search for lower electronic states, 2 runs (3 to 5 atoms): 12 to 25 s each on 8 vCPUs (AMD EPYC).", "HSE06-D3(BJ) single point of a molecule in our DFT code, with a search for lower electronic states (5 atoms): 12 s on one H100.", "ωB97M-V single point of a molecule in our DFT code, with a search for lower electronic states, 2 runs (3 to 5 atoms): 16 to 22 s each on one H200.", "anneals by molecular dynamics, and relaxations with a learned potential, and not DFT (162 atoms): 134 s on one shared H100.", "HSE06-D3(BJ) single point in our DFT code, with a search for lower electronic states (162 atoms): 35 s on one H100.", "ωB97M-V single point in our DFT code, with a search for lower electronic states (162 atoms): 96 s on one H100.", "HSE06-D3(BJ) single point of a molecule in our DFT code, with a search for lower electronic states (3 atoms): 13 s on one H200."]}